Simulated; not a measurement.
{"formula": "BaSrFe2O6", "space_group": "P4/mmm", "property": "orbital make-up of the electronic states", "method": {"name": "r²SCAN+U (U = 2.5 eV on Fe), with Löwdin's projections of the states", "program": "our DFT code", "known_error": "In our tests on eleven compounds of Cr to Ni, VASP's U, which acts on other orbitals than our DFT code's, gave the d states 1 to 9 points more of the valence edge, in one made the lowest empty state another band's, and moved the d states' centre up by up to 0.4 eV and the anion's p down by up to 0.6 in the five where those were compared, while another choice of orbitals often changes a share by 10 to 60% of itself."}, "notes": ["Our DFT code projects the states on free atoms' orbitals, made orthogonal by Löwdin's method, and our own script averages over energy, so counts and shares are approximate.", "A shell's centre is the mean energy of the middle 80% of its filled states, over all its element's atoms, and its marks are the means around their 10% and 90% points. Its count includes its share of the bonds, so a formally empty shell has one too.", "What a shell has below the lowest energy that is counted, as in the 2s bands of N, O and F, is left out, so its count can be short.", "Energies are from the Fermi level, and states are counted down to −12 eV, or −17 for Ba 5p. A shell may have gaps between its marks, so its centre is a mean and needn't be a level. Weight in a distant band can pull a mark far out, and the centre too.", "The U lowers the filled states of the shell that it acts on and raises the empty ones, so these figures depend on its size.", "Densities of states are of both spins, and are converged to about 5%, except beside narrow peaks and in dips. Those at the Fermi level are averaged over about 0.1 eV, so beside a steep edge they take in its tail.", "The rest of the states lies in shells that aren't named, such as most elements' outer s, or in no orbital, as between the atoms. Most metals' empty p shells aren't projected on, so their neighbours' counts and shares take in part of that weight.", "The empty d shells of Ba and Sr are projected on for the shares, and not for the counts.", "The d shells of Ba and Sr are wide enough to take in part of the neighbours' states, so their weight at the Fermi level can be too high.", "These states are calculated without spin–orbit coupling, which would split Ba 5p.", "The remaining notes are on the crystal's structure and ground state.", "r²SCAN+U can choose the wrong magnetic order, or give one to a crystal that really has none."], "caution": "The crystal's structure or ground state is in some doubt; see the notes after the results.", "values": {"filled_shells": {"Ba 5p": {"electrons_per_atom": 5.9, "centre_eV": -10.1, "lower_mark_eV": -10.4, "upper_mark_eV": -7.8}, "Fe 3d": {"electrons_per_atom": 5.6, "centre_eV": -5.96, "lower_mark_eV": -7.3, "upper_mark_eV": -2.3}, "O 2p": {"electrons_per_atom": 5.1, "centre_eV": -2.36, "lower_mark_eV": -5.4, "upper_mark_eV": -0.7}}, "states_at_the_fermi_level_per_eV_per_atom": 0.14, "mean_states_per_eV_per_atom_in_ranges_from_the_fermi_level": {"−1.5 to 0 eV": 0.8, "−0.3 to 0 eV": 0.26, "0 to 0.3 eV": 0.12, "0 to 1.5 eV": 0.14}, "shares_at_the_fermi_level_percent": {"O 2p": 80, "Fe 3d": 15, "the rest": 4}, "states_at_the_fermi_level_per_eV_per_atom_of_its_element": {"Ba 5d": 0.003, "Sr 4d": 0.003, "Fe 3d": 0.1, "O 2p": 0.18}}, "structure": {"cell": {"a": 3.906, "c": 7.809}, "sites": [["Ba", "1a", 0, 0, 0], ["Sr", "1b", 0, 0, 0.5], ["Fe", "2h", 0.5, 0.5, 0.2546], ["O", "1c", 0.5, 0.5, 0], ["O", "1d", 0.5, 0.5, 0.5], ["O", "4i", 0, 0.5, 0.2595]], "relaxed_in": "r²SCAN+U (U = 2.5 eV on Fe)", "starting_structure": "a calculated one from the Alexandria database"}, "ground_state": {"method": "r²SCAN+U", "program": "our DFT code", "energy_above_hull_meV_per_atom": 26, "magnetic_order": "ferromagnetic"}, "notes_on_the_results": {"notes": ["Within 1.5 eV of the Fermi level the density of states, per eV and atom and averaged over about 0.1 eV, is highest (1.32) at −1.25 eV. It stays above half of that from −2.63 to −0.58 eV, which reaches beyond those 1.5 eV. Within 1.5 eV of the Fermi level it is lowest (0.094) at +0.90 eV.", "The remaining notes are on the crystal's structure and ground state.", "The Fe ions lie on a symmetry axis and, by a rough count from the net moment, may have their d level partly filled, and no run started from a Jahn–Teller distortion that alternates from ion to ion. So r²SCAN+U could have missed a gap that needs such a distortion, or an order of the orbitals or charges.", "The electrons with a U may settle in several states, and this is the lowest that a search found in this cell.", "The crystal comes out as a metal with its U, which suits insulators: a U favours moments, and an order of charges or orbitals that would open a gap can be missed."]}, "run_times": {"this_property": ["Our DFT code, r²SCAN+U single point with density of states, 2 runs (10 atoms, 405 k-points, 2,601-point k-mesh for the density of states, spin-polarised): 23 to 25 s each on 16 vCPUs (AMD EPYC).", "Of these, the runs added for the analysis of the shells (methods run: r²SCAN+U) used 6.1 vCPU-minutes.", "Of these, the runs added for the analysis of the Fermi level (methods run: r²SCAN+U) used 6.7 vCPU-minutes.", "A calculation may also rest on runs that weren't added for it."]}}